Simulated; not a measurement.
{"fragment": "MoI", "formula": "MoI", "face": "Mo(110)", "about": "Part of a network of reactions for the thermal atomic layer deposition of Mo on itself. The slab was cut from the crystal at rev-vdW-DF2's lattice (a = 3.149 Å), and is 6.7 Å thick, with its lowest 50% of atoms held. In rev-vdW-DF2's tests of this slab with Cl, CO and an adatom, a finer k-mesh than the energies' moved an energy of adsorption by up to 0.03 eV (1.5%), a wider cell (where the site was the same) by 0.02 eV (0.8%), and more held layers by 0.02 eV (0.9%), where the percentages are of those energies' mean size. ", "method": "Plane-wave PAW DFT. rev-vdW-DF2 made the structures and vibrations, from starts that learned potentials proposed, and r²SCAN+rVV10, optB88-vdW and RPBE are single points on those structures. optB88-vdW is close kin to rev-vdW-DF2, so their agreement shows little, and RPBE has no dispersion, so it binds large fragments too weakly. A star marks what is adsorbed. Each fragment is alone in its cell on a clean face, where a film that grows is crowded and rough. Energies are electronic, with no zero-point energy unless they say so. The slab is Mo64, with its lowest 32 atoms held, in a cell of 1.12 nm² by 25 Å, with a dipole correction. Its k-mesh is 2×2 shifted for structures and 3×3 for energies, which are extrapolated from a Gaussian smearing of 0.2 eV. Each energy had a search for lower electronic states. rev-vdW-DF2's also tested for a magnet, and the other methods have spin only where it found one. Free molecules and solids were relaxed in rev-vdW-DF2 too, in cells and meshes of their own, and each method has one cutoff for them and the slab. Atoms count as bonded within 1.22 times the sum of their covalent radii plus 0.1 Å, and hollows of different stacking aren't told apart. Wavenumbers are with the slab held still, so by the reduced mass the stretch of a bond to one of its atoms is too low, by up to about half where that atom is much the lighter.", "search": "The learned potential PET-MAD relaxed 40 starts, which were made by docking it at random sites. It then tried 16 changes to the lowest. Another learned potential relaxed 48 more starts. DFT relaxed 3 of the proposed structures.", "known_errors": ["Against 9 binding energies of H, O and small molecules on Ru, Rh and Ir, derived from measurements, the mean absolute error was 0.33 eV (29% of the mean size) in rev-vdW-DF2, 0.49 (43%) in r²SCAN+rVV10, 0.33 (29%) in optB88-vdW and 0.29 (25%) in RPBE. In rev-vdW-DF2, all of them were too strong. RPBE's error is mostly that of NH₃ and two alkanes, which it binds too weakly or not at all. In rev-vdW-DF2, 7 differences between them of over 0.2 eV (0.61 on average) were 25% off, and 100% had the right sign. So rev-vdW-DF2 missed our pass mark (0.2 eV and 25%, with differences under 50% off and 85% right in sign). Trends between faces are barely tested. No measured case had a halogen, a precursor or a large ligand, or was on Mo or a compound.", "In all 26 whole reactions that were checked against tabulated enthalpies (of metal halides, carbonyls and RuO₄), all four methods put the way from the gaseous precursor to the film too far uphill, by a mean 1.6 to 1.9 eV a molecule (47% to 57% of the mean size). Their spread doesn't show this error, and how it's shared among the steps is unknown.", "A random 75 early fragments were searched again, about three times as hard and from another seed. In rev-vdW-DF2 that found a state over 0.1 eV lower (3% of a mean formation energy) in 6 of them, by at most 0.8 eV. The larger ones among them had had about 50 to 65 starts on PET-MAD, where later ones have 112."], "first_starts_that_became_something_else_on_PET-MAD": {"Mo* + I*": 25}, "formation_energy_eV": {"reaction": "Mo(solid) + HI(g) → MoI* + 0.5 H2(g)", "rev-vdW-DF2": -1.43, "r²SCAN+rVV10": -1.56, "optB88-vdW": -1.51, "RPBE": -0.97, "range": "0.59 eV, 43% of their mean size (0.13 eV without RPBE)", "signs": "agree"}, "in_rev-vdW-DF2": {"bonded": "Mo to 4 Mo; I to 3 Mo", "bonds_to_the_slab_Å": {"Mo1–Mo(s)": [2.38, 2.4, 2.72, 2.89], "I2–Mo(s)": [2.84, 2.89, 2.9]}, "own_bonds_Å": {"Mo1–I2": 3.35}, "bader_charge_e": -0.45, "bader_charges_e": {"Mo1": -0.05, "I2": -0.41}, "work_function_eV": {"clean": 4.84, "with_it": 4.34}, "d_band_centre_of_the_bonded_atoms_when_clean_eV": -0.21, "largest_move_of_a_slab_atom_Å": 0.13, "wavenumbers_cm-1": "51 61 67 113 135 231", "poses_and_their_eV_above_it_on_the_structures_mesh": [["Mo to 4 Mo; I to 3 Mo", 0.0], ["Mo to 4 Mo", 0.76]], "structure_Å": "Mo1 0.00 0.00 1.80; I2 1.39 -2.99 2.39; Mo(s) -1.01 -1.23 0.01; Mo(s) -1.90 1.35 0.09; Mo(s) 1.76 -1.22 0.13; Mo(s) 0.85 1.34 0.03; Mo(s) -0.08 -3.82 0.04; Mo(s) 2.75 -3.86 0.05"}, "doubts": ["Some of these results are doubtful; see the notes after them."], "notes_on_the_results": {"doubts": ["In DFT 1 of its 3 starts didn't stay whole, and the lowest of those became Mo* + I*, so this minimum may be a high and short-lived one, whose energy is no guide to how strongly the face binds it."]}, "run_times": ["a search for a fragment's poses with the learned potential PET-MAD (66 atoms): 122 s on 16 vCPUs (AMD EPYC).", "relaxations with a learned potential, and not DFT (66 atoms): 4 s on one shared H100.", "rev-vdW-DF2 relaxation of a slab, 4 runs (64 to 66 atoms): 29 to 199 s each on 16 vCPUs (AMD EPYC).", "rev-vdW-DF2 single point on a slab, with a search for lower electronic states, 3 runs (64 to 66 atoms): 20 to 498 s each on 16 vCPUs (AMD EPYC).", "r²SCAN+rVV10 single point on a slab, with a search for lower electronic states, 2 runs (64 to 66 atoms): 166 to 253 s each on 16 vCPUs (AMD EPYC).", "optB88-vdW single point on a slab, with a search for lower electronic states, 2 runs (64 to 66 atoms): 41 to 62 s each on 16 vCPUs (AMD EPYC).", "RPBE single point on a slab, with a search for lower electronic states, 2 runs (64 to 66 atoms): 45 to 55 s each on 16 vCPUs (AMD EPYC).", "rev-vdW-DF2 force constants of an adsorbate by finite differences in the DFT code (66 atoms): 227 s on 16 vCPUs (AMD EPYC)."]}